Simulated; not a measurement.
{"formula": "Y2Te3", "space_group": "R-3m", "property": "point defect", "of": {"defect": "Ca on Y's site"}, "method": {"name": "HSE06 supercell at one k-point, with the atoms held where r²SCAN+rVV10 left them after a search in PBEsol, and corrected for its size", "program": "VASP 6.6.1, with our DFT code for the band gap and the permittivities, and pydefect 0.10.1 for the correction"}, "notes": ["Charges from +3 to −1 were calculated, in a supercell of 50 atoms whose images lie 11.5 Å apart. There, at one mean-value k-point, away from Γ, VASP relaxed 14 defect structures with PBEsol, and then, with r²SCAN+rVV10, the best at each charge that the defect held. A relaxation stops, often at its first step in the second functional, once it is predicted to gain under 4 meV more in the first or 8 meV in the second, and that gain is counted. One that runs out of steps may have up to 50 meV left. The size correction (after Kumagai and Oba) uses a static permittivity of 7.7 to 17.2 by axis.", "Only the nearest neighbours are listed, so longer bonds may be left out.", "A shallow level's depth isn't the hybrid's own, since the model takes its mass and permittivity from the study in r²SCAN.", "The remaining notes are on the crystal's structure and ground state.", "The gap in r²SCAN+rVV10 is typically 20 to 30% too narrow, by our tests.", "With spin–orbit coupling a gap in r²SCAN+rVV10 is usually too narrow, so it needn't be nearer the real one than the gap without."], "caution": "Some of these results are doubtful; see the notes after them.", "values": {"host_band_gap_eV": 1.51, "stable_charges": [0, -1], "transition_levels": [{"charges": "0/-1", "above_valence_band_eV": 0.05, "below_conduction_band_eV": 1.46, "kind": "shallow acceptor"}]}, "structure": {"cell": {"a": 4.365, "c": 31.413}, "sites": [["Y", "6c", 0, 0, 0.3969], ["Te", "3a", 0, 0, 0], ["Te", "6c", 0, 0, 0.2196]], "relaxed_in": "r²SCAN+rVV10", "starting_structure": "a calculated one from the Alexandria database"}, "ground_state": {"method": "r²SCAN+rVV10", "program": "our DFT code", "energy_above_hull_meV_per_atom": 74, "magnetic_order": "none"}, "notes_on_the_results": {"notes": ["VASP then ran HSE06 on two of the defect's structures and on the perfect cell, with the atoms held. Those are the states that were stable in r²SCAN or might become so, and the hybrid hasn't tested any other charge. The valence-band top is the perfect cell's highest level, moved by r²SCAN's step from its k-point to the true top, and the gap of 1.5 eV is HSE06's by our DFT code. These values leave out spin–orbit coupling, which narrows the ground state's gap by 0.21 eV.", "As the Fermi level rises through the gap, the defect's charge goes from 0 to −1. (0/−1) is shallow: no deeper state of its hole was found, and a hydrogen-like model with a calculated band mass of 0.65 free-electron masses binds it by roughly 0.051 eV. No positive state was found to be stable in the gap.", "Counting from the valence-band top, the study from r²SCAN+rVV10's energies, in the same gap, has (0/−1) shallow, about 0.051 eV from the valence-band top by a hydrogen-like model.", "At a charge of −1, it has 6 Te at 3.05 to 3.28 Å, where Y had 6 Te at 2.97 to 3.22 Å.", "In HSE06 some of the charge is in a band at a charge of 0, so that state is left out.", "These further numbers aren't settled. A state at a charge of 0 isn't counted, since some of the charge is in a band. If it is counted, then by HSE06's own states, at 0 and −1, (0/−1) lies 0.07 eV inside the valence band. The energy of so spread a hole depends on the cell. At its one k-point, the perfect crystal's highest filled level lies 0.28 eV below the valence-band top, and the hole gains up to 0.08 eV by exchange with itself.", "The remaining notes are on the crystal's structure and ground state.", "The crystal lies 74 meV per atom above another structure of this formula, one from the Materials Project in space group Fddd."], "on_the_method": {"known_error": "Only two deep acceptors' levels were checked, which were 0.06 and 0.13 eV deeper than measured."}}, "run_times": {"this_property": ["Our DFT code, r²SCAN single point, 2 runs (5 atoms): 5 s (64 k-points) and 9 s (338 k-points) on 4 vCPUs (Intel Xeon).", "Our DFT code, r²SCAN single point with band energies, 4 runs (5 atoms): from 7 s (64 k-points, bands at 19 k-points) to 9 s (64 k-points, bands at 49 k-points) on 4 vCPUs (Intel Xeon), summing to 31 s.", "Our DFT code, HSE06 single point with band energies (5 atoms, 100 k-points, bands at 4 k-points): 80 s on 16 vCPUs (Intel Xeon).", "Our DFT code, r²SCAN DFPT Γ-point phonons, permittivity and Born charges with their ground state (5 atoms, 100 k-points, 500-point k-mesh for the density and further k-points of its own for the field's response): 71 s on 16 vCPUs (Intel Xeon).", "pydefect, finite-size charge corrections, 17 runs: 1 to 4 s each on 4 vCPUs (AMD EPYC), summing to 36 s.", "Its runs, timed or not, include those on the perfect crystal, and the semilocal search for the defect's structures."]}}